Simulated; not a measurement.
{"formula": "AgNb(PO4)2", "space_group": "C2/m", "property": "point defect", "of": {"defect": "interstitial Nb"}, "method": {"name": "r²SCAN supercell at one k-point, searched from several starting structures in PBEsol, corrected for its size, and set against HSE06's band edges", "program": "VASP 6.6.1, with our DFT code for the band edges and the permittivity, and pydefect 0.10.1 for the correction"}, "notes": ["Charges from +3 to +1 were calculated, in a supercell of 48 atoms whose images lie 9.6 Å apart. There, at one mean-value k-point, away from Γ, VASP relaxed four defect structures with PBEsol, and then, with r²SCAN, the best at each charge that the defect held. A relaxation stops, often at its first step in the second functional, once it is predicted to gain under 4 meV more in the first or 8 meV in the second, and that gain is counted. One that runs out of steps may have up to 50 meV left. The size correction (after Kumagai and Oba) uses a static permittivity of 7.0 to 11.9 by axis.", "Only its likeliest places were calculated, so a lower one may have been missed.", "The remaining notes are on the crystal's structure and ground state.", "r²SCAN puts Cu's and Ag's filled d levels too high, so such a compound's gap is typically 0.8 to 1.5 eV too narrow, and can close."], "caution": "Some of these results are doubtful; see the notes after them.", "values": {"stable_charges": null, "transition_levels": null, "formation_energy_with_fermi_level_at_valence_band_top_eV": null, "formation_energy_with_fermi_level_in_mid_gap_eV": null}, "structure": {"cell": {"a": 8.635, "b": 5.275, "c": 8.038, "beta": 98.95}, "sites": [["Ag", "2a", 0, 0, 0], ["Nb", "2c", 0, 0, 0.5], ["P", "4i", 0.3177, 0, 0.2892], ["O", "4i", 0.1997, 0, 0.4176], ["O", "4i", 0.2401, 0, 0.1112], ["O", "8j", 0.076, 0.2647, 0.6672]], "relaxed_in": "r²SCAN", "starting_structure": "a calculated one from the Alexandria database"}, "ground_state": {"method": "r²SCAN", "program": "our DFT code", "energy_above_hull_meV_per_atom": 16, "magnetic_order": "none"}, "notes_on_the_results": {"notes": ["The band edges are HSE06's, by our DFT code, 3.0 eV apart. Aligned by the mean electrostatic potential, HSE06's valence-band top lies 0.82 eV below r²SCAN's, and its conduction-band bottom 0.36 eV above r²SCAN's, whose gap is 1.81 eV with the supercell's settings. Unless it is said below, a deep level stays put while those edges move, so its depth changes by that edge's shift.", "The defect's levels aren't settled, since at a charge of +3 and +1 the whole cell rearranged. Started from the same rearrangement, the perfect supercell gains nothing that matters in PBEsol, so the rearrangement is the defect's own, and reaches too far for this cell.", "These further numbers aren't settled. States at a charge of +3 and +1 aren't counted, since the whole cell rearranged. If they are counted, then by r²SCAN's own states, at +3 and +1, (+3/+1) lies 0.71 eV below the conduction-band bottom. A carrier in a wide orbital is counted from its band edge there, and moves with it from r²SCAN to HSE06. The energy of so spread an electron depends on the cell. At its one k-point, the perfect crystal's lowest empty level lies 0.15 eV above the conduction-band bottom. The formation energy in mid-gap is then 6.46 eV, under the conditions of growth that favour the defect most."], "on_the_method": {"known_error": "This sort of defect wasn't checked systematically, but donors' levels deeper than 0.1 eV were 0.4 eV from measured ones on average, and anion vacancies' 0.6 eV; formation energies were 0.5 eV off for Schottky and Frenkel pairs, nearly all in halides, and a like calculation of neutral oxygen vacancies was 0.8 eV off."}}, "run_times": {"this_property": ["Our DFT code, r²SCAN single point (12 atoms, 63 k-points): 8 s on 4 vCPUs (Intel Xeon).", "Our DFT code, HSE06 single point with band energies (12 atoms, 63 k-points, bands at 5 k-points): 1.8 min on 16 vCPUs (Intel Xeon).", "Our DFT code, r²SCAN single point with band energies (12 atoms, 108 k-points, bands at 4 k-points): 8 s on 4 vCPUs (Intel Xeon).", "Our DFT code, r²SCAN DFPT Γ-point phonons, permittivity and Born charges with their ground state (12 atoms, 96 k-points, further k-points of its own for the field's response): 28 s on 16 vCPUs (AMD EPYC).", "pydefect, finite-size charge corrections, 7 runs: 2 s each on 4 vCPUs (Intel Xeon), summing to 14 s.", "Its runs, timed or not, include those on the perfect crystal, and any on an element, but not those behind its hull of competing phases."]}}